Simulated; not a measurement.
{"formula": "MnAs", "space_group": "P6_3/mmc", "property": "relaxed structure and ground state", "method": {"name": "revPBE", "program": "dft", "in_general": "The crystal is relaxed with density functional theory in a plane-wave PAW code, using revPBE, a GGA functional, with spin. DFT starts from a learned potential's guess (PET-MAD or PET-OMat) where that lies near the starting structure, and from the starting structure too where the guess goes far. A few collinear magnetic orders are tried wherever a moment survives, and the relaxation keeps the starting symmetry unless such an order lowers it. All this is at 0 K, for perfectly ordered crystals, without zero-point energy, spin–orbit coupling, a Hubbard U or long-range dispersion forces.", "caveats": ["It is sometimes given in P6₃mc, a subgroup of this structure's P6₃/mmc."]}, "structure": {"cell": {"a": 3.73, "c": 5.559}, "sites": [["Mn", "2a", 0, 0, 0], ["As", "2c", "1/3", "2/3", 0.25]], "relaxed_in": "revPBE", "starting_structure": "a measured one from the Crystallography Open Database", "before_relaxation": {"space_group": "P6_3/mmc", "cell": {"a": 3.71, "c": 5.691}, "sites": [["Mn", "2a", 0, 0, 0], ["As", "2c", "1/3", "2/3", 0.25]]}}, "values": {"volume_Å3_per_atom": 16.74, "density_g_per_cm3": 6.44, "formation_energy_eV_per_atom": -0.215, "band_gap_eV": 0.0, "magnetic_order": "ferromagnetic", "net_spin_moment_μB_per_formula_unit": 3.13, "largest_atomic_spin_moment_μB": 3.15}, "measured": ["Measured at an unlisted temperature: a = 3.710 Å and c = 5.691 Å (Wyckoff, Crystal Structures, volume 1, 1963; COD 9008898). That cell is probably in the old kX units, and so may be 0.2% too short. The relaxed volume is 1.3% smaller."], "notes_on_the_results": {"notes": ["Relaxed MnAs: space group P6_3/mmc, 4 atoms in the primitive cell, 16.74 Å³ per atom, 6.44 g/cm³", "Neighbours: Mn has 6 As at 2.56 Å and 2 Mn at 2.78 Å [MnAs₆ octahedron, angles 87 to 93°]. As has 6 Mn at 2.56 Å.", "Formation energy: −0.215 eV per atom, from α-Mn (space group I-43m, taken as ferrimagnetic, unlike the real metal) and grey As (space group R-3m).", "Magnetism: ferromagnetic, with a net moment of 3.13 μB per formula unit (μ₀M = 1.089 T). The moments within atomic spheres, whose radii are about 0.4 of each atom's shortest bond and so grow with it, are Mn 3.15, As −0.13 μB.", "This is the lowest state found from nine collinear starts. On the structure relaxed from parallel spins, rougher runs with fewer k-points give the states these energies in meV per Mn, by the share of Mn–Mn pairs that are opposed: parallel, 0; half at 2.77 Å, none at 3.73 Å and none at 6.46 Å, +19.4; none at 2.77 Å, 2/3 at 3.73 Å and 1/3 at 6.46 Å, +72; none at 2.77 Å, 2/3 at 3.73 Å and 2/3 at 6.46 Å, +73; all at 2.77 Å, none at 3.73 Å and none at 6.46 Å, +85. With each relaxed and with the full k-points, the best other state lies 10.9 meV per Mn higher. The best other state turns over less often than the simplest orders do, as with two layers up and two down, or unevenly, as with one spin in four. The lowest of those simplest orders lies at +52 meV per Mn with the full k-points. The list leaves out further states, from +99 up.", "Band gap (revPBE): none, so it is a metal. The density of states at the Fermi level, averaged over about 0.1 eV, is 0.60 per eV per atom. Its spin polarisation is 9%, in favour of the minority spin."]}, "run_times": {"this_calculation": ["The learned potential PET-OMat, first guess at the structure, which DFT may not use (4 atoms): 8 s on 4 vCPUs (Intel Xeon).", "revPBE single point, 12 runs (spin-polarised): from 4 s (4 atoms, 196 k-points) to 66 s (8 atoms, 1,944 k-points) on 4 vCPUs (AMD EPYC), summing to 3.0 min.", "revPBE single point, 3 runs (16 atoms, spin-polarised, light settings): from 7 s (252 k-points) to 11 s (288 k-points) on 16 vCPUs (AMD EPYC), summing to 28 s.", "revPBE relaxation, 3 runs (spin-polarised): from 12 s (4 atoms, 700 k-points, 7 steps) to 32 s (8 atoms, 400 k-points, 7 steps) on 4 vCPUs (AMD EPYC), summing to 69 s.", "revPBE relaxation, 3 runs (spin-polarised): from 8 s (8 atoms, 280 k-points, 6 steps) to 15 s (4 atoms, 4,332 k-points, 5 steps) on 16 vCPUs, summing to 35 s.", "revPBE single point with band energies (4 atoms, 3,888 k-points, bands at 252 k-points, spin-polarised): 36 s on 4 vCPUs (AMD EPYC).", "Together these used 36 vCPU-minutes."]}}